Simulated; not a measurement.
{"formula": "RbVP2S7", "space_group": "C2", "property": "orbital make-up of the electronic states", "method": {"name": "r²SCAN+rVV10, with Löwdin's projections of the states", "program": "our DFT code", "known_error": "In our tests on 61 crystals, our DFT code and VASP agreed within 0.05 eV on a centre and 1 point on a share nine times in ten, but another choice of orbitals often changes a share by 10 to 60% of itself, and typically moves a centre by 0.1 eV, or by 0.3 for an early metal's d and 0.7 for a metal's p."}, "notes": ["Our DFT code projects the states on free atoms' orbitals, made orthogonal by Löwdin's method, and our own script averages over energy, so counts and shares are approximate.", "A shell's centre is the mean energy of the middle 80% of its filled states, over all its element's atoms, and its marks are the means around their 10% and 90% points. Its count includes its share of the bonds, so a formally empty shell has one too.", "Energies are from the valence-band top, and states are counted down to −17 eV. A shell may have gaps between its marks, so its centre is a mean and needn't be a level. Weight in a distant band can pull a mark far out, and the centre too.", "The shares of the highest filled and the lowest empty state are means over any states that are degenerate with them. Those within 0.3 eV can differ, since a flatter band nearby can outweigh that state.", "The rest of the states lies in shells that aren't named, such as most elements' outer s, or in no orbital, as between the atoms. Most metals' empty p shells aren't projected on, so their neighbours' counts and shares take in part of that weight.", "These states are calculated without spin–orbit coupling, which would split Rb 4p.", "The remaining notes are on the crystal's structure and ground state.", "Without a U, the gap in r²SCAN+rVV10 of a compound with moments on an open d shell can be several times too narrow.", "r²SCAN+rVV10 can choose the wrong magnetic order, or give one to a crystal that really has none."], "structure": {"cell": {"a": 8.589, "b": 9.572, "c": 6.431, "beta": 97.83}, "sites": [["Rb", "2a", 0, 0, 0], ["V", "2b", 0, 0.3837, 0.5], ["P", "4c", 0.198, 0.7398, 0.5851], ["S", "2b", 0, 0.875, 0.5], ["S", "4c", 0.1322, 0.5672, 0.7286], ["S", "4c", 0.1602, 0.3589, 0.2116], ["S", "4c", 0.1915, 0.221, 0.6732]], "relaxed_in": "r²SCAN+rVV10", "starting_structure": "a calculated one from the Materials Project"}, "values": {"filled_shells": {"Rb 4p": {"electrons_per_atom": 6.0, "centre_eV": -10.72, "lower_mark_eV": -10.8, "upper_mark_eV": -10.7}, "V 3d": {"electrons_per_atom": 3.6, "centre_eV": -1.74, "lower_mark_eV": -5.2, "upper_mark_eV": -0.1}, "P 3p": {"electrons_per_atom": 2.8, "centre_eV": null, "lower_mark_eV": null, "upper_mark_eV": -4.4}, "S 3p": {"electrons_per_atom": 4.6, "centre_eV": -3.09, "lower_mark_eV": -6.7, "upper_mark_eV": -1.3}}, "shares_within_0.3_eV_of_the_valence_band_top_percent": {"V 3d": 63, "S 3p": 33, "P 3p": 1, "the rest": 3}, "shares_within_0.3_eV_of_the_conduction_band_bottom_percent": {"V 3d": 77, "S 3p": 19, "P 3p": 1, "the rest": 3}, "shares_of_the_highest_filled_state_percent": {"V 3d": 57, "S 3p": 39, "the rest": 3}, "shares_of_the_lowest_empty_state_percent": {"V 3d": 79, "S 3p": 16, "P 3p": 1, "the rest": 4}}, "ground_state": {"method": "r²SCAN+rVV10", "program": "our DFT code", "energy_above_hull_meV_per_atom": 0, "magnetic_order": "antiferromagnetic"}, "notes_on_the_results": {"notes": ["Part of P 3p lies far down, among the s bands, which pull its lower mark down to −13.8 eV, and can pull its centre too, which comes out at −8.34 eV, so neither is given as a value.", "The highest energy at which Rb 4p holds most of the states is −10.65 eV, and the next band begins 0.90 eV above that."]}, "run_times": {"this_property": ["Our DFT code, r²SCAN+rVV10 single point with density of states (22 atoms, 60 k-points, 378-point k-mesh for the density of states, spin-polarised): 1.9 min on 16 vCPUs (AMD EPYC)."]}}